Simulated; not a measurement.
{"formula": "Ag2Ga2TeS3", "space_group": "C2", "property": "point defect", "of": {"defect": "Si on Ga's site"}, "method": {"name": "r²SCAN supercell at one k-point, searched from several starting structures in PBEsol, corrected for its size, and set against HSE06's band edges", "program": "VASP 6.6.1, with our DFT code for the band edges and the permittivity, and pydefect 0.10.1 for the correction"}, "notes": ["Charges from +1 to −1 were calculated, in a supercell of 48 atoms whose images lie 10.7 Å apart. There, at one mean-value k-point, away from Γ, VASP relaxed twelve defect structures with PBEsol, and then, with r²SCAN, the best at each charge that the defect held. A relaxation stops, often at its first step in the second functional, once it is predicted to gain under 4 meV more in the first or 8 meV in the second, and that gain is counted. One that runs out of steps may have up to 50 meV left. The size correction (after Kumagai and Oba) uses a static permittivity of 9.7 to 10.4 by axis.", "The remaining notes are on the crystal's structure and ground state.", "r²SCAN puts Cu's and Ag's filled d levels too high, so such a compound's gap is typically 0.6 to 1.1 eV too narrow, and can close."], "caution": "Some of these results are doubtful; see the notes after them.", "structure": {"cell": {"a": 12.124, "b": 5.797, "c": 6.044, "beta": 117.53}, "sites": [["Ag", "4c", 0.143, 0, 0.8735], ["Ga", "4c", 0.1292, 0.4557, 0.3928], ["Te", "2a", 0, 0.703, 0], ["S", "2b", 0, 0.2462, 0.5], ["S", "4c", 0.2492, 0.7123, 0.7033]], "relaxed_in": "r²SCAN", "starting_structure": "a calculated one, made by putting other elements into a structure from the Materials Project or the Crystallography Open Database and relaxing it with the learned potential PET-OMat"}, "values": {"host_band_gap_eV": 1.92, "stable_charges": [1, 0, -1], "transition_levels": [{"charges": "+1/0", "above_valence_band_eV": 1.89, "below_conduction_band_eV": 0.02, "kind": "shallow donor"}, {"charges": "0/-1", "above_valence_band_eV": 1.9, "below_conduction_band_eV": 0.01}], "formation_energy_with_fermi_level_at_valence_band_top_eV": {"+1": -0.42, "0": 1.48, "-1": 3.38}, "formation_energy_with_fermi_level_in_mid_gap_eV": 0.54, "growth_for_these_energies": {"favours_the_defect": "most", "chemical_potentials_from_elements_at_0_K_eV": {"Si": -0.32, "Ga": -0.57}, "in_equilibrium_with": ["the phases into which the crystal would decompose, in its place", "elemental Ag", "solid AgGaS₂ from the Materials Project", "solid SiS₂ from the Materials Project"]}}, "ground_state": {"method": "r²SCAN", "program": "our DFT code", "energy_above_hull_meV_per_atom": 25, "magnetic_order": "none"}, "notes_on_the_results": {"notes": ["Aligned by the mean electrostatic potential, HSE06's valence-band top lies 0.41 eV below r²SCAN's, and its conduction-band bottom 0.19 eV above r²SCAN's, whose gap is 1.31 eV with the supercell's settings. These values leave out spin–orbit coupling, which narrows the ground state's gap by 0.02 eV. Unless it is said below, a deep level stays put while those edges move, so its depth changes by that edge's shift.", "The level (+1/0) is shallow: no deeper state of its electron was found by a search that began in PBEsol, and a hydrogen-like model with a calculated band mass of 0.17 free-electron masses binds it by roughly 0.022 eV.", "At a charge of +1, it has 3 S at 2.16 Å and 1 Te at 2.52 Å, where Ga had 3 S at 2.30 Å and 1 Te at 2.59 Å. At a charge of −1, it has 2 S at 2.16 to 2.26 Å, 1 Ag at 2.40 Å and 1 Te at 2.63 Å, where Ga had 3 S at 2.30 Å and 1 Te at 2.59 Å (of which 1 S is now 3.75 Å away), and lies 1.5 Å off the site, and one S atom has moved 0.8 Å off its site.", "These energies put the crystal 25 meV per atom above its competing phases of other formulas, which is within the functional's error, so it is taken as level with them, which narrows the chemical potentials' range or fixes them.", "With the Fermi level less than 0.42 eV above the valence-band top its energy is below zero, so it would form until it had pushed the Fermi level back.", "The level (0/−1) lies so near the conduction-band bottom that the charge −1 may not be stable. Only the nearest neighbours are listed, so longer bonds may be left out."], "on_the_method": {"known_error": "Twenty donors' levels were 0.15 eV from measured ones on average, but the seven deeper than 0.1 eV were 0.4 off and the worst 1.4; formation energies were 0.5 eV off for Schottky and Frenkel pairs, nearly all in halides, and a like calculation of neutral oxygen vacancies was 0.8 eV off."}}, "run_times": {"this_property": ["Our DFT code, r²SCAN single point (8 atoms, 60 k-points): 7 s on 4 vCPUs (Intel Xeon).", "Our DFT code, HSE06 single point with band energies (8 atoms, 75 k-points, bands at 3 k-points): 1.9 min on 16 vCPUs (Intel Xeon).", "Our DFT code, r²SCAN single point with band energies (8 atoms, 5×5×5 k-mesh, bands at 4 k-points): 16 s on 4 vCPUs (Intel Xeon).", "Our DFT code, r²SCAN DFPT Γ-point phonons, permittivity and Born charges with their ground state (8 atoms, 120 k-points, 8×8×8 k-mesh for the density and further k-points of its own for the field's response): 99 s on 16 vCPUs (AMD EPYC).", "pydefect, finite-size charge corrections, 17 runs: 2 to 4 s each on 4 vCPUs, summing to 50 s.", "Its runs, timed or not, include those on the perfect crystal, and any on an element, but not those behind its hull of competing phases."]}}